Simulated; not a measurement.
{"formula": "Pt3In2Sb", "space_group": "Cmcm", "property": "electric field gradients and quadrupole couplings", "method": {"name": "r²SCAN", "program": "dft", "known_error": "These runs use's own PAW data, which differ from the ground state's."}, "notes": ["The gradients are for atoms at rest. Vzz is the tensor's principal value of largest size. A coupling is the size of eQVzz/h, for the isotope's tabulated quadrupole moment Q (Stone, IAEA, INDC(NDS)-0833, 2021). A site's number counts its element's sites in the structure's order.", "Spin–orbit coupling is left out, which can move the gradients at and beside Pt, In and Sb. In our tests it moved some heavy elements' by next to nothing, and Bi's in Bi₂Se₃ by over half."], "caution": "Some of these results are doubtful; see the notes after them.", "structure": {"cell": {"a": 12.4, "b": 7.145, "c": 5.513}, "sites": [["Pt", "4a", 0, 0, 0], ["Pt", "8e", 0.3405, 0, 0], ["In", "8g", 0.1721, 0.1632, 0.25], ["Sb", "4c", 0, 0.6773, 0.25]], "relaxed_in": "r²SCAN", "starting_structure": "a calculated one from the Alexandria database"}, "values": {"sites": {"Pt1": {"Vzz_1e21_V_per_m2": -24.8, "asymmetry": 0.37, "Vzz_axis": "along c (towards a neighbouring Pt)"}, "Pt2": {"Vzz_1e21_V_per_m2": -25.5, "asymmetry": 0.16, "Vzz_axis": "along c (towards a neighbouring Pt)"}, "In": {"Vzz_1e21_V_per_m2": 7.58, "asymmetry": 0.84, "isotope": "115In", "quadrupole_coupling_size_MHz": 141, "highest_NQR_line_MHz": 22.2}, "Sb": {"Vzz_1e21_V_per_m2": 3.18, "asymmetry": 0.1, "isotope": "121Sb", "quadrupole_coupling_size_MHz": 41.7, "highest_NQR_line_MHz": 12.5}}}, "ground_state": {"method": "r²SCAN", "program": "dft", "energy_above_hull_meV_per_atom": 0, "magnetic_order": "none"}, "notes_on_the_results": {"notes": ["By Löwdin's projections in the DFT code, Pt1's d orbitals hold 9.07 electrons, and dxy + dx²−y² − (dxz + dyz)/2 − dz² is +0.09, with z along the axis of Vzz; Pt2's d orbitals hold 9.08 electrons, and dxy + dx²−y² − (dxz + dyz)/2 − dz² is +0.09, with z along the axis of Vzz. These counts move charge from anions to cations, so they compare only between sites with like neighbours, and to about 0.03 electron. A positive imbalance makes Vzz more positive, but uneven p orbitals, which aren't counted, often outweigh it.", "The gradient at Pt1 and Pt2 is what is left of large parts that cancel.", "At In and Sb, a coarser mesh of k-points may change the gradient by up to a quarter, or by 0.04 × 10²¹ V/m² where it is small.", "We haven't compared a gradient at Pt1 and Pt2 with measurement, so the known error doesn't cover it.", "Where the asymmetry is near 1, Vzz's sign and axis say little."]}, "run_times": {"this_property": ["r²SCAN single point with electric field gradients (12 atoms, 864 k-points): 3.6 min on 4 vCPUs (Intel Xeon).", "r²SCAN single point with electric field gradients on a coarser k-mesh as a check (12 atoms, 360 k-points): 31 s on 4 vCPUs (Intel Xeon).", "r²SCAN single point (12 atoms, 360 k-points): 50 s on 4 vCPUs (AMD EPYC).", "Together these used 20 vCPU-minutes."]}}